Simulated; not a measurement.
{"formula": "Y3Rh2Ga9", "space_group": "Immm", "property": "Bader charges", "method": {"name": "r²SCAN, with Bader's analysis of the density", "program": "our DFT code", "known_error": "In our tests on over 100 crystals, our DFT code's and VASP's mean charges of an element differed by 0.01 e in the median, and by about 0.3 e at most, in perchlorates, where our DFT code's match a calculation with all the electrons."}, "notes": ["Sites are numbered by element in the order of the structure's list, and are given only where an element's atoms differ by 0.05 e or more.", "A Bader charge is not an oxidation state: in a salt it's usually smaller, and in an alloy it also counts how the atoms share the space.", "Our own script averages the atoms' charges, and gives any maximum of the density on a bond between two like atoms of a non-metal or metalloid to those atoms.", "Electrons between the atoms, as in an electride, count as an atom's unless the density has a maximum there."], "values": {"mean_charges_e": {"Y": 1.62, "Rh": -0.96, "Ga": -0.33}, "charges_of_unlike_sites_e": {"Ga1": 0.1, "Ga2": -0.29, "Ga3": -0.47}, "mean_basin_volumes_Å3": {"Y": 15.5, "Rh": 19.9, "Ga": 17.8}}, "structure": {"cell": {"a": 4.209, "b": 9.443, "c": 12.404}, "sites": [["Y", "2a", 0, 0, 0], ["Y", "4i", 0, 0, 0.3], ["Rh", "4h", 0, 0.1795, 0.5], ["Ga", "2d", 0.5, 0, 0.5], ["Ga", "8l", 0, 0.2821, 0.1334], ["Ga", "8l", 0, 0.3643, 0.3455]], "relaxed_in": "r²SCAN", "starting_structure": "a calculated one from the Alexandria database"}, "ground_state": {"method": "r²SCAN", "program": "our DFT code", "energy_above_hull_meV_per_atom": 28, "magnetic_order": "none"}, "run_times": {"this_property": ["Our DFT code, r²SCAN single point with Bader charges (14 atoms, 400 k-points): 18 s on 16 vCPUs (AMD EPYC)."]}}